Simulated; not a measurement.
{"formula": "ScPd4Au4", "space_group": "I4/mmm", "property": "Mössbauer parameters", "of": {"nucleus": "197Au"}, "method": {"name": "r²SCAN", "program": "dft", "known_error": "Those of linear gold(I) were 11 to 38% too small, and those of square-planar gold(III) up to 1.9 mm/s off, most of all where the measured one is near zero."}, "notes": ["Spin–orbit coupling is left out, which can move the gradients at and beside Au. In our tests it moved some heavy elements' by next to nothing, and Bi's in Bi₂Se₃ by over half."], "values": {"sites": {"Au": {"isomer_shift_mm_per_s": null, "quadrupole_splitting_mm_per_s": -1.18, "Vzz_1e21_V_per_m2": -11.1, "asymmetry": 0.12, "Vzz_axis": "at right angles to c"}}}, "structure": {"cell": {"a": 8.447, "c": 4.132}, "sites": [["Sc", "2a", 0, 0, 0], ["Pd", "8i", 0.331, 0, 0], ["Au", "8h", 0.3328, 0.3328, 0]], "relaxed_in": "r²SCAN", "starting_structure": "a calculated one, made by putting other elements into a structure from the Materials Project or the Crystallography Open Database and relaxing it with the learned potential PET-OMat"}, "ground_state": {"method": "r²SCAN", "program": "dft", "energy_above_hull_meV_per_atom": 7, "magnetic_order": "none"}, "notes_on_the_results": {"notes": ["The parameters are for atoms at rest. Velocities are for the γ ray of 77.3 keV. The splitting has the sign of eQVzz, for the ground level's tabulated quadrupole moment Q of +547 mb (Stone, IAEA, INDC(NDS)-0833, 2021).", "At Au the isomer shift comes out as +1.81 mm/s.", "By Löwdin's projections in the DFT code, Au's d orbitals hold 9.69 electrons, and dxy + dx²−y² − (dxz + dyz)/2 − dz² is −0.02, with z along the axis of Vzz. These counts move charge from anions to cations, so they compare only between sites with like neighbours, and to about 0.03 electron. A positive imbalance makes Vzz more positive, but uneven p orbitals, which aren't counted, often outweigh it.", "The isomer shift is against a source in Pt, from the density at the nucleus by a straight line that is fitted to the measured shifts of 12 sites. It misses those by nearly a fifth of their range, so the shift isn't given as a value."]}, "run_times": {"this_property": ["r²SCAN single point with electric field gradients (9 atoms, 2,880 k-points): 75 s on 4 vCPUs (Intel Xeon).", "r²SCAN single point with electric field gradients on a coarser k-mesh as a check (9 atoms, 1,296 k-points): 78 s on 4 vCPUs (Intel Xeon).", "r²SCAN single point (9 atoms, 648 k-points): 30 s on 4 vCPUs (AMD EPYC).", "Together these used 12 vCPU-minutes."]}}